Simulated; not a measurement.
{"formula": "Mn4CoAuN2", "space_group": "P-6m2", "property": "magnetocrystalline anisotropy and orbital moments", "method": {"name": "r²SCAN with spin–orbit coupling, in the projected form, by second variation, summed by tetrahedra, without the spins' canting", "program": "dft", "known_error": "On 20 ferromagnetic metals in our tests, given their measured structures and orders, it had the measured easy direction for 16 and the anisotropy constant within a factor of two for 10, but another order can reverse its sign. r²SCAN has no unique form for spins that can tilt. On 60 random magnets with small cells, in the DFT code but with smearing, older PAW data and coarser k-meshes, the spin–orbit part in its multicollinear form, which we trust less, differed from the projected form's by a median of 21%, and had the other sign for 6."}, "notes": ["With so heavy an element, second variation can be a third off a self-consistent result.", "The anisotropy is for 0 K, and includes the dipolar energy. We haven't tested the orbital moments against measurements.", "The remaining notes are on the crystal's structure and ground state.", "r²SCAN can give a metal moments that are too large, or that the real one lacks, and can choose the wrong order.", "r²SCAN's large moments on Mn made several metals' volumes over 5% too large in our tests.", "r²SCAN puts the magnetic metals Cr, Fe and Co too low in energy beside many of their compounds, so this crystal's energy above the hull may be too high."], "caution": "The crystal's structure or ground state is in some doubt; see the notes after the results.", "structure": {"cell": {"a": 2.892, "c": 13.039}, "sites": [["Mn", "2g", 0, 0, 0.3271], ["Mn", "2h", "1/3", "2/3", 0.1486], ["Co", "1a", 0, 0, 0], ["Au", "1d", "1/3", "2/3", 0.5], ["N", "2i", "2/3", "1/3", 0.2399]], "relaxed_in": "r²SCAN", "starting_structure": "a calculated one from the Open Quantum Materials Database"}, "values": {"anisotropy_constant_MJ_per_m3": 1.74, "anisotropy_energy_meV_per_magnetic_atom": 0.21, "easy_axis": "a", "hard_axis": "[120]", "direction_is_clear_of_the_k_point_error": true, "orbital_moments_μB": {"spins along a": {"Mn1": -0.009, "Mn2": 0.001, "Co": 0.064, "Au": 0.015}, "spins along c": {"Mn1": 0.005, "Mn2": 0.003, "Co": 0.084, "Au": 0.002}}}, "ground_state": {"method": "r²SCAN", "program": "dft", "energy_above_hull_meV_per_atom": 128, "magnetic_order": "antiferromagnetic"}, "notes_on_the_results": {"notes": ["In the calculated order, spins are opposed in 1/3 of the Co–Mn2 pairs at 2.56 Å and in 2/3 of the Mn1–Mn2 pairs at 2.86 Å. An element's sites are numbered as they come in the structure. The real crystal's pattern can be another.", "Spin–orbit coupling is added to the collinear state by second variation. In r²SCAN the spin moments within atomic spheres are Mn1 ±3.27, Mn2 ±3.06, Co ±1.72, N ±0.05 μB. The magnetic atoms are taken to be those of Mn1, Mn2 and Co.", "The easiest direction is a. Spins along c cost 0.206 meV per magnetic atom more, and along [120], the hardest, 0.294. The barrier between the first two is K = 1.74 MJ/m³, to within about 0.07 from the k-points and how they are summed. The order has less symmetry than the crystal, and this is for the domain whose spins are reversed by the shortest step along [110] and kept by that along a.", "In meV per magnetic atom, the energy along c less that along a is made of +0.178 from spin–orbit coupling in second variation with smearing, −0.001 from removing the smearing and +0.029 from the dipolar fields between the atoms (without a sample's shape). Half the change in each element's spin–orbit energy is Mn +0.009, Co +0.024, Au +0.123, N −0.002. That splits what two elements cause together equally between them, and would add up to the first part if second order were exact.", "Orbital moments are means over a site's atoms, projected on orthogonalised (Löwdin) atomic orbitals, in second variation, and positive where parallel to the atom's spin.", "The dipolar part is summed over the spin density of the run without spin–orbit coupling. It leaves out each atom's field on itself, taking an atom to be all the points that lie nearest to it. With touching spheres as the atoms, it would be +0.028 meV per magnetic atom, in place of +0.029.", "In its projected form, r²SCAN sees the spin density only along the direction that is being tested, so a tilt of the spins away from that direction has no exchange field. Symmetry lets the spins cant when they lie along some of these directions. The projected form leaves out the energy of that canting, which can exceed the whole anisotropy, and reverse its sign.", "The finest k-mesh has 1,600 points. The directions' energies are summed on it by tetrahedra, which have no smearing but converge more slowly with the k-mesh. The density, the spin and orbital moments and the elements' shares have a Gaussian smearing of 0.1 eV. The PAW data and the cutoff, of 561 eV, are the defaults of the DFT code.", "The remaining notes are on the crystal's structure and ground state.", "In its magnetic order, a distortion shifts atoms by up to 0.05 Å, which is averaged out in the structure that is given."]}, "run_times": {"this_property": ["r²SCAN single point (16 atoms, 200 k-points, spin-polarised): 47 s on 8 vCPUs (Intel Xeon).", "NumPy and SciPy, dipolar sum over the spin density: 5 s on 8 vCPUs (Intel Xeon).", "r²SCAN single point with force-theorem magnetic anisotropy, continued from the converged state (16 atoms, 200 k-points, 1,600-point k-mesh for the non-self-consistent bands, spin-polarised): 9.9 min on 8 vCPUs (Intel Xeon).", "Together these used 86 vCPU-minutes."]}}